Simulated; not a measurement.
{"formula": "Mo4O11", "space_group": "Cc", "property": "electric field gradients and quadrupole couplings", "method": {"name": "r²SCAN+U (U = 2.7 eV on Mo)", "program": "dft", "known_error": "In our tests on 74 crystals, none a known magnet or with a U, 83 quadrupole couplings lay typically 10% from the measured ones, but small ones can be far off, and in four salts with nearly degenerate d orbitals Fe's Mössbauer splittings were mostly 1.6 to 3 times too large."}, "notes": ["The gradients are for atoms at rest. Vzz is the tensor's principal value of largest size. A coupling is the size of eQVzz/h, for the isotope's tabulated quadrupole moment Q (Stone, IAEA, INDC(NDS)-0833, 2021). A site's number counts its element's sites in the structure's order.", "The gradients are those of the magnetic state, whose order, uneven filling of the orbitals or slight distortion can give a site a gradient or an asymmetry that the structure's symmetry forbids. Where it makes a site's atoms differ, the largest is given. An NQR line leaves out the hyperfine field of that order, which would split it.", "The remaining notes are on the crystal's structure and ground state.", "The gap in r²SCAN+U may be too narrow, but a U on Mo or W can also open a gap in a crystal that is really a metal.", "r²SCAN+U can choose the wrong magnetic order, or give one to a crystal that really has none.", "With a U, an order of the d orbitals can distort a crystal far more than it really does."], "caution": "Some of these results are doubtful; see the notes after them.", "values": {"sites": {"Mo1": {"Vzz_1e21_V_per_m2": 6.1, "asymmetry": 0.66, "isotope": "95Mo", "quadrupole_coupling_size_MHz": 3.25, "highest_NQR_line_MHz": 0.908}, "Mo2": {"Vzz_1e21_V_per_m2": 6.49, "asymmetry": 0.57, "isotope": "95Mo", "quadrupole_coupling_size_MHz": 3.45, "highest_NQR_line_MHz": 0.98}, "Mo3": {"Vzz_1e21_V_per_m2": -8.58, "asymmetry": 0.44, "isotope": "95Mo", "quadrupole_coupling_size_MHz": 4.56, "highest_NQR_line_MHz": 1.32}, "Mo4": {"Vzz_1e21_V_per_m2": -9.32, "asymmetry": 0.5, "isotope": "95Mo", "quadrupole_coupling_size_MHz": 4.96, "highest_NQR_line_MHz": 1.42}, "Mo5": {"Vzz_1e21_V_per_m2": 6.12, "asymmetry": 0.29, "isotope": "95Mo", "quadrupole_coupling_size_MHz": 3.25, "highest_NQR_line_MHz": 0.961}, "Mo6": {"Vzz_1e21_V_per_m2": 6.61, "asymmetry": 0.19, "isotope": "95Mo", "quadrupole_coupling_size_MHz": 3.52, "highest_NQR_line_MHz": 1.05}, "Mo7": {"Vzz_1e21_V_per_m2": 3.86, "asymmetry": 0.22, "isotope": "95Mo", "quadrupole_coupling_size_MHz": 2.05, "highest_NQR_line_MHz": 0.61}, "Mo8": {"Vzz_1e21_V_per_m2": 4.0, "asymmetry": 0.23, "isotope": "95Mo", "quadrupole_coupling_size_MHz": 2.13, "highest_NQR_line_MHz": 0.632}, "Mo9": {"Vzz_1e21_V_per_m2": -2.81, "asymmetry": 0.56, "isotope": "95Mo", "quadrupole_coupling_size_MHz": 1.5, "highest_NQR_line_MHz": 0.426}, "Mo10": {"Vzz_1e21_V_per_m2": -2.78, "asymmetry": 0.63, "isotope": "95Mo", "quadrupole_coupling_size_MHz": 1.48, "highest_NQR_line_MHz": 0.416}, "Mo11": {"Vzz_1e21_V_per_m2": 6.08, "asymmetry": 0.12, "isotope": "95Mo", "quadrupole_coupling_size_MHz": 3.23, "highest_NQR_line_MHz": 0.967}, "Mo12": {"Vzz_1e21_V_per_m2": 5.52, "asymmetry": 0.56, "isotope": "95Mo", "quadrupole_coupling_size_MHz": 2.94, "highest_NQR_line_MHz": 0.835}, "Mo13": {"Vzz_1e21_V_per_m2": 6.41, "asymmetry": 0.23, "isotope": "95Mo", "quadrupole_coupling_size_MHz": 3.41, "highest_NQR_line_MHz": 1.01}, "Mo14": {"Vzz_1e21_V_per_m2": 5.83, "asymmetry": 0.8, "isotope": "95Mo", "quadrupole_coupling_size_MHz": 3.1, "highest_NQR_line_MHz": 0.848}, "Mo15": {"Vzz_1e21_V_per_m2": -2.08, "asymmetry": 0.6, "isotope": "95Mo", "quadrupole_coupling_size_MHz": 1.11, "highest_NQR_line_MHz": 0.313}, "Mo16": {"Vzz_1e21_V_per_m2": -2.74, "asymmetry": 0.74, "isotope": "95Mo", "quadrupole_coupling_size_MHz": 1.46, "highest_NQR_line_MHz": 0.403}, "O1": {"Vzz_1e21_V_per_m2": 4.15, "asymmetry": 0.2, "Vzz_axis": "at 12° to its shortest bond (to Mo)", "isotope": "17O", "quadrupole_coupling_size_MHz": 2.57, "highest_NQR_line_MHz": 0.765}, "O2": {"Vzz_1e21_V_per_m2": 4.17, "asymmetry": 0.29, "Vzz_axis": "towards a neighbouring Mo", "isotope": "17O", "quadrupole_coupling_size_MHz": 2.58, "highest_NQR_line_MHz": 0.762}, "O3": {"Vzz_1e21_V_per_m2": -2.9, "asymmetry": 0.33, "Vzz_axis": "at 75° to its shortest bond (to Mo)", "isotope": "17O", "quadrupole_coupling_size_MHz": 1.79, "highest_NQR_line_MHz": 0.528}, "O4": {"Vzz_1e21_V_per_m2": 3.48, "asymmetry": 0.38, "Vzz_axis": "towards a neighbouring Mo", "isotope": "17O", "quadrupole_coupling_size_MHz": 2.16, "highest_NQR_line_MHz": 0.629}, "O5": {"Vzz_1e21_V_per_m2": 3.97, "asymmetry": 0.11, "Vzz_axis": "towards a neighbouring Mo", "isotope": "17O", "quadrupole_coupling_size_MHz": 2.46, "highest_NQR_line_MHz": 0.735}, "O6": {"Vzz_1e21_V_per_m2": 3.99, "asymmetry": 0.16, "Vzz_axis": "towards a neighbouring Mo", "isotope": "17O", "quadrupole_coupling_size_MHz": 2.47, "highest_NQR_line_MHz": 0.738}, "O7": {"Vzz_1e21_V_per_m2": 4.09, "asymmetry": 0.33, "Vzz_axis": "at 15° to its shortest bond (to Mo)", "isotope": "17O", "quadrupole_coupling_size_MHz": 2.53, "highest_NQR_line_MHz": 0.744}, "O8": {"Vzz_1e21_V_per_m2": 4.1, "asymmetry": 0.29, "Vzz_axis": "at 15° to its shortest bond (to Mo)", "isotope": "17O", "quadrupole_coupling_size_MHz": 2.54, "highest_NQR_line_MHz": 0.749}, "O9": {"Vzz_1e21_V_per_m2": 3.69, "asymmetry": 0.17, "Vzz_axis": "at 18° to its shortest bond (to Mo)", "isotope": "17O", "quadrupole_coupling_size_MHz": 2.28, "highest_NQR_line_MHz": 0.68}, "O10": {"Vzz_1e21_V_per_m2": 3.14, "asymmetry": 0.29, "Vzz_axis": "at 20° to its shortest bond (to Mo)", "isotope": "17O", "quadrupole_coupling_size_MHz": 1.95, "highest_NQR_line_MHz": 0.574}, "O11": {"Vzz_1e21_V_per_m2": -2.4, "asymmetry": 0.35, "Vzz_axis": "at 85° to its shortest bond (to Mo)", "isotope": "17O", "quadrupole_coupling_size_MHz": 1.48, "highest_NQR_line_MHz": 0.435}, "O12": {"Vzz_1e21_V_per_m2": 3.23, "asymmetry": 0.6, "Vzz_axis": "towards a neighbouring Mo", "isotope": "17O", "quadrupole_coupling_size_MHz": 2.0, "highest_NQR_line_MHz": 0.565}, "O13": {"Vzz_1e21_V_per_m2": 3.91, "asymmetry": 0.15, "Vzz_axis": "towards a neighbouring Mo", "isotope": "17O", "quadrupole_coupling_size_MHz": 2.42, "highest_NQR_line_MHz": 0.722}, "O14": {"Vzz_1e21_V_per_m2": 4.0, "asymmetry": 0.14, "Vzz_axis": "towards a neighbouring Mo", "isotope": "17O", "quadrupole_coupling_size_MHz": 2.47, "highest_NQR_line_MHz": 0.739}, "O15": {"Vzz_1e21_V_per_m2": 4.06, "asymmetry": 0.28, "Vzz_axis": "at 12° to its shortest bond (to Mo)", "isotope": "17O", "quadrupole_coupling_size_MHz": 2.51, "highest_NQR_line_MHz": 0.742}, "O16": {"Vzz_1e21_V_per_m2": 4.14, "asymmetry": 0.25, "Vzz_axis": "at 12° to its shortest bond (to Mo)", "isotope": "17O", "quadrupole_coupling_size_MHz": 2.56, "highest_NQR_line_MHz": 0.76}, "O17": {"Vzz_1e21_V_per_m2": 4.46, "asymmetry": 0.28, "Vzz_axis": "at 23° to its shortest bond (to Mo)", "isotope": "17O", "quadrupole_coupling_size_MHz": 2.76, "highest_NQR_line_MHz": 0.815}, "O18": {"Vzz_1e21_V_per_m2": 4.45, "asymmetry": 0.26, "Vzz_axis": "at 23° to its shortest bond (to Mo)", "isotope": "17O", "quadrupole_coupling_size_MHz": 2.76, "highest_NQR_line_MHz": 0.816}, "O19": {"Vzz_1e21_V_per_m2": 3.2, "asymmetry": 0.52, "Vzz_axis": "at 18° to its shortest bond (to Mo)", "isotope": "17O", "quadrupole_coupling_size_MHz": 1.98, "highest_NQR_line_MHz": 0.568}, "O20": {"Vzz_1e21_V_per_m2": 3.29, "asymmetry": 0.4, "Vzz_axis": "at 20° to its shortest bond (to Mo)", "isotope": "17O", "quadrupole_coupling_size_MHz": 2.03, "highest_NQR_line_MHz": 0.593}, "O21": {"Vzz_1e21_V_per_m2": 2.78, "asymmetry": 0.51, "Vzz_axis": "at 12° to its shortest bond (to Mo)", "isotope": "17O", "quadrupole_coupling_size_MHz": 1.72, "highest_NQR_line_MHz": 0.494}, "O22": {"Vzz_1e21_V_per_m2": 2.84, "asymmetry": 0.54, "Vzz_axis": "at 14° to its shortest bond (to Mo)", "isotope": "17O", "quadrupole_coupling_size_MHz": 1.76, "highest_NQR_line_MHz": 0.501}, "O23": {"Vzz_1e21_V_per_m2": 2.73, "asymmetry": 0.68, "Vzz_axis": "at 18° to its shortest bond (to Mo)", "isotope": "17O", "quadrupole_coupling_size_MHz": 1.69, "highest_NQR_line_MHz": 0.471}, "O24": {"Vzz_1e21_V_per_m2": 2.1, "asymmetry": 0.74, "Vzz_axis": "at 20° to its shortest bond (to Mo)", "isotope": "17O", "quadrupole_coupling_size_MHz": 1.3, "highest_NQR_line_MHz": 0.359}, "O25": {"Vzz_1e21_V_per_m2": 2.99, "asymmetry": 0.58, "Vzz_axis": "at 18° to its shortest bond (to Mo)", "isotope": "17O", "quadrupole_coupling_size_MHz": 1.85, "highest_NQR_line_MHz": 0.526}, "O26": {"Vzz_1e21_V_per_m2": 3.2, "asymmetry": 0.36, "Vzz_axis": "at 19° to its shortest bond (to Mo)", "isotope": "17O", "quadrupole_coupling_size_MHz": 1.98, "highest_NQR_line_MHz": 0.579}, "O27": {"Vzz_1e21_V_per_m2": 2.93, "asymmetry": 0.68, "Vzz_axis": "at 22° to its shortest bond (to Mo)", "isotope": "17O", "quadrupole_coupling_size_MHz": 1.82, "highest_NQR_line_MHz": 0.507}, "O28": {"Vzz_1e21_V_per_m2": 2.32, "asymmetry": 0.55, "Vzz_axis": "at 24° to its shortest bond (to Mo)", "isotope": "17O", "quadrupole_coupling_size_MHz": 1.44, "highest_NQR_line_MHz": 0.41}, "O29": {"Vzz_1e21_V_per_m2": 4.44, "asymmetry": 0.07, "Vzz_axis": "towards a neighbouring Mo", "isotope": "17O", "quadrupole_coupling_size_MHz": 2.75, "highest_NQR_line_MHz": 0.824}, "O30": {"Vzz_1e21_V_per_m2": 4.44, "asymmetry": 0.1, "Vzz_axis": "towards a neighbouring Mo", "isotope": "17O", "quadrupole_coupling_size_MHz": 2.75, "highest_NQR_line_MHz": 0.824}, "O31": {"Vzz_1e21_V_per_m2": 4.63, "asymmetry": 0.09, "Vzz_axis": "towards a neighbouring Mo", "isotope": "17O", "quadrupole_coupling_size_MHz": 2.87, "highest_NQR_line_MHz": 0.859}, "O32": {"Vzz_1e21_V_per_m2": 4.14, "asymmetry": 0.13, "Vzz_axis": "towards a neighbouring Mo", "isotope": "17O", "quadrupole_coupling_size_MHz": 2.56, "highest_NQR_line_MHz": 0.766}, "O33": {"Vzz_1e21_V_per_m2": 2.95, "asymmetry": 0.53, "Vzz_axis": "at 20° to its shortest bond (to Mo)", "isotope": "17O", "quadrupole_coupling_size_MHz": 1.83, "highest_NQR_line_MHz": 0.523}, "O34": {"Vzz_1e21_V_per_m2": 2.96, "asymmetry": 0.49, "Vzz_axis": "at 19° to its shortest bond (to Mo)", "isotope": "17O", "quadrupole_coupling_size_MHz": 1.83, "highest_NQR_line_MHz": 0.528}, "O35": {"Vzz_1e21_V_per_m2": 2.57, "asymmetry": 0.58, "Vzz_axis": "at 15° to its shortest bond (to Mo)", "isotope": "17O", "quadrupole_coupling_size_MHz": 1.59, "highest_NQR_line_MHz": 0.451}, "O36": {"Vzz_1e21_V_per_m2": 2.82, "asymmetry": 0.66, "Vzz_axis": "towards a neighbouring Mo", "isotope": "17O", "quadrupole_coupling_size_MHz": 1.74, "highest_NQR_line_MHz": 0.488}, "O37": {"Vzz_1e21_V_per_m2": 2.53, "asymmetry": 0.61, "Vzz_axis": "at 15° to its shortest bond (to Mo)", "isotope": "17O", "quadrupole_coupling_size_MHz": 1.56, "highest_NQR_line_MHz": 0.441}, "O38": {"Vzz_1e21_V_per_m2": 3.97, "asymmetry": 0.35, "Vzz_axis": "towards a neighbouring Mo", "isotope": "17O", "quadrupole_coupling_size_MHz": 2.46, "highest_NQR_line_MHz": 0.721}, "O39": {"Vzz_1e21_V_per_m2": 3.95, "asymmetry": 0.32, "Vzz_axis": "towards a neighbouring Mo", "isotope": "17O", "quadrupole_coupling_size_MHz": 2.45, "highest_NQR_line_MHz": 0.719}, "O40": {"Vzz_1e21_V_per_m2": 2.79, "asymmetry": 0.61, "Vzz_axis": "towards a neighbouring Mo", "isotope": "17O", "quadrupole_coupling_size_MHz": 1.73, "highest_NQR_line_MHz": 0.487}, "O41": {"Vzz_1e21_V_per_m2": 3.31, "asymmetry": 0.41, "Vzz_axis": "at 18° to its shortest bond (to Mo)", "isotope": "17O", "quadrupole_coupling_size_MHz": 2.05, "highest_NQR_line_MHz": 0.596}, "O42": {"Vzz_1e21_V_per_m2": 3.28, "asymmetry": 0.4, "Vzz_axis": "at 18° to its shortest bond (to Mo)", "isotope": "17O", "quadrupole_coupling_size_MHz": 2.03, "highest_NQR_line_MHz": 0.592}, "O43": {"Vzz_1e21_V_per_m2": 4.16, "asymmetry": 0.31, "Vzz_axis": "along c", "isotope": "17O", "quadrupole_coupling_size_MHz": 2.58, "highest_NQR_line_MHz": 0.759}, "O44": {"Vzz_1e21_V_per_m2": 4.45, "asymmetry": 0.24, "Vzz_axis": "at 23° to its shortest bond (to Mo)", "isotope": "17O", "quadrupole_coupling_size_MHz": 2.76, "highest_NQR_line_MHz": 0.818}}}, "structure": {"cell": {"a": 13.581, "b": 11.024, "c": 24.73, "beta": 93.73}, "sites": [["Mo", "4a", 0.0004, 0.0032, 0], ["Mo", "4a", 0, 0.4968, 0.5], ["Mo", "4a", 0.0056, 0.2441, 0.3236], ["Mo", "4a", 0.0056, 0.2527, 0.8237], ["Mo", "4a", 0.1637, 0.2468, 0.2036], ["Mo", "4a", 0.1637, 0.2542, 0.7037], ["Mo", "4a", 0.1646, 0.494, 0.3824], ["Mo", "4a", 0.1666, 0.0058, 0.8832], ["Mo", "4a", 0.1731, 0.24, 0.557], ["Mo", "4a", 0.1731, 0.2615, 0.057], ["Mo", "4a", 0.332, 0.4918, 0.266], ["Mo", "4a", 0.3335, 0.2572, 0.9378], ["Mo", "4a", 0.3336, 0.0079, 0.7662], ["Mo", "4a", 0.3336, 0.243, 0.4379], ["Mo", "4a", 0.4896, 0.0114, 0.6467], ["Mo", "4a", 0.4916, 0.4887, 0.1463], ["O", "4a", 0.0514, 0.3492, 0.1574], ["O", "4a", 0.0529, 0.1509, 0.6576], ["O", "4a", 0.0706, 0.1218, 0.8465], ["O", "4a", 0.0712, 0.3789, 0.3478], ["O", "4a", 0.0722, 0.3936, 0.6636], ["O", "4a", 0.0735, 0.1068, 0.1639], ["O", "4a", 0.0807, 0.247, 0.2561], ["O", "4a", 0.0811, 0.26, 0.7563], ["O", "4a", 0.0835, 0.0066, 0.948], ["O", "4a", 0.0828, 0.4933, 0.4483], ["O", "4a", 0.0845, 0.1308, 0.3526], ["O", "4a", 0.0849, 0.3703, 0.8538], ["O", "4a", 0.0894, 0.3566, 0.5403], ["O", "4a", 0.0907, 0.1437, 0.0394], ["O", "4a", 0.1113, 0.4008, 0.0467], ["O", "4a", 0.1124, 0.0999, 0.5459], ["O", "4a", 0.2179, 0.2471, 0.1261], ["O", "4a", 0.2181, 0.2537, 0.6261], ["O", "4a", 0.2283, 0.1206, 0.7213], ["O", "4a", 0.2291, 0.3809, 0.2198], ["O", "4a", 0.2456, 0.1332, 0.2267], ["O", "4a", 0.2465, 0.3683, 0.7253], ["O", "4a", 0.2481, 0.1451, 0.9141], ["O", "4a", 0.2491, 0.3552, 0.4131], ["O", "4a", 0.2489, 0.4942, 0.3182], ["O", "4a", 0.251, 0.0056, 0.8185], ["O", "4a", 0.2629, 0.1129, 0.42], ["O", "4a", 0.2631, 0.387, 0.9187], ["O", "4a", 0.2717, 0.2489, 0.5144], ["O", "4a", 0.2722, 0.2561, 0.0145], ["O", "4a", 0.3895, 0.0044, 0.6888], ["O", "4a", 0.3924, 0.4953, 0.1882], ["O", "4a", 0.4004, 0.3594, 0.2833], ["O", "4a", 0.4024, 0.1401, 0.783], ["O", "4a", 0.4154, 0.3941, 0.789], ["O", "4a", 0.4165, 0.1164, 0.9772], ["O", "4a", 0.417, 0.1063, 0.2887], ["O", "4a", 0.4172, 0.2438, 0.3846], ["O", "4a", 0.4168, 0.2534, 0.8845], ["O", "4a", 0.417, 0.384, 0.4771], ["O", "4a", 0.4346, 0.1312, 0.4829], ["O", "4a", 0.4348, 0.3694, 0.9824], ["O", "4a", 0.4446, 0.0021, 0.0779], ["O", "4a", 0.4468, 0.4975, 0.577]], "relaxed_in": "r²SCAN+U (U = 2.7 eV on Mo)", "starting_structure": "a measured one from the Crystallography Open Database"}, "ground_state": {"method": "r²SCAN+U", "program": "dft", "energy_above_hull_meV_per_atom": 4, "magnetic_order": "ferrimagnetic"}, "notes_on_the_results": {"notes": ["By Löwdin's projections, O17's p orbital along the axis of Vzz holds 1.54 electrons, and the two across it 1.66 each on average; O31's p orbital along the axis of Vzz holds 1.52 electrons, and the two across it 1.66 each on average; O44's p orbital along the axis of Vzz holds 1.54 electrons, and the two across it 1.66 each on average. These counts move charge from anions to cations, so they compare only between sites with like neighbours, and to about 0.03 electron. In our tests an imbalance of under 0.2 electron followed the gradient poorly.", "Where the asymmetry is near 1, Vzz's sign and axis say little.", "The remaining notes are on the crystal's structure and ground state.", "The crystal's structure is within 0.1 Å of space group Pc.", "The crystal's relaxation began in space group P2_1/c with 60 atoms in the primitive cell, and didn't keep that symmetry.", "Against the structure on which the magnetic orders were first compared, the lowest one's relaxation shifts atoms by up to 0.13 Å.", "The electrons with a U may settle in several states, and this is the lowest that a search found in this cell."]}, "run_times": {"this_property": ["r²SCAN+U single point with electric field gradients (120 atoms, 24 k-points, spin-polarised): 8.3 min on 32 vCPUs (AMD EPYC).", "r²SCAN+U single point (120 atoms, 24 k-points, spin-polarised): 9.3 min on 32 vCPUs (AMD EPYC).", "Together these used 9.4 vCPU-hours."]}}